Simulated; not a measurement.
{"what": "Modifying a surface, as before an etch: added Br, on bare Al(110)", "coverage": "4 Br atoms in the cell, which is 4.4 per nm², or 1/2 for each (1×1) cell of the unreconstructed face", "series": "The coverage changes, through 1, 2, 4, 6, 8, 12 and 16 in the cell.", "method": "Plane-wave PAW DFT in our DFT code, with a smooth cutoff centred on 570 eV, a shifted 3×4 mesh, a dipole correction, and Gaussian smearing of 0.2 eV, extrapolated to zero. Slabs and gases were relaxed in r²SCAN+rVV10. RPBE and rev-vdW-DF2 are single points on the r²SCAN+rVV10 structures and lattice, and of those only rev-vdW-DF2 has dispersion. The cell keeps the untreated lattice, so a modified layer can be strained. Energies have no zero-point, thermal or spin–orbit terms, and none is a barrier. Each slab's energy had a search for lower electronic states, spin-polarised ones included. Each gas is the lowest of a few shapes, in each functional's own lowest spin, which needn't be the measured ground state.", "starting_surface": "Al₆₄, over 90.0 Å². The slab was cut from the bulk crystal, with 8 atomic layers. The lowest 3 are held at the bulk's places.", "search": "Basin hopping with short anneals, on the learned potentials PET-MAD-XS and PET-MAD-S (1.6), which have no spin, tried 7,105 structures, with the added atoms on the surface, in its bonds and beneath it. The lowest structures with other added elements were also tried here, first on a learned potential. The surface's own atoms could move, but none was added or lost. A structure didn't count if a molecule had come off, if two like added atoms had bonded, if one lay among the held atoms, or if it stood over 6 Å above the starting top. DFT calculated 16 of them and relaxed 12, with PET-MAD-S choosing the optimiser's steps. DFT ranked them without spin, apart from the few that had a search for lower states. The lowest in this cell needn't be the real surface's form, nor one that it can reach.", "known_errors": "This kind's check against measurements passed for structures, and missed for energies and levels. In r²SCAN+rVV10, 25 bond lengths of adatoms on metals, Si and Ge were off by a mean 1.3% (0.03 Å), and the commonest site was right in all 30 layers, though for I on Ni(100) the lowest structure was a rebuilt one, and not the measured overlayer. It overbound H, O, Cl and I on metals by a mean 12% of the bond to the free atom (0.41 eV in 14 cases, against a mark of 8%), and by 28% in the four with a halogen. On those 14, rev-vdW-DF2 erred by 12% and RPBE by 5%. They take the lowest calculated coverage, which can be below the measured one. In r²SCAN+rVV10, eight changes of a work function, ionisation energy or electron affinity were off by a mean 38% (0.51 eV, against a mark of 25%), and 11 of 12 measured signs were right. The largest error was 87% (2.6 eV), for O on diamond, where the search found a rebuilt layer that the real surface needn't have. Against nine measured enthalpies of reactions among main-group gases, the bare electronic energies were off by a mean 2% (0.16 eV) in r²SCAN+rVV10, 8% in RPBE, 5% in rev-vdW-DF2 and 2% in HSE06. Against four of tungsten's fluorides, which also lack spin–orbit coupling, r²SCAN+rVV10 overbound by a mean 7% (0.9 eV). Removal energies haven't been checked against measurements, and aren't etch rates. They can jump by several eV between coverages, with how well the hole heals. Of about 1,600 whose remaining atoms another calculation also reached, a fifth were over 10% lower with the rest in its lowest known form. RPBE's removal energies can be far below the others'. In one test each on Si, TiN and HfO₂, relaxing the slabs in RPBE at its own volume raised them by 1, 5 and 19% (up to 0.65 eV), which closed under a fifth of that difference. A second search, twice as hard and from another seed, ended over 0.05 eV a cell above or below the first in 3 of 78 plain overlayers, and in 33 of 76 rebuilt layers. Those 33 differed by a median 3% of the mean reaction energy (0.04 eV), and four by over 10%. On the same structures and one k-point, VASP differed from our DFT code by a mean 0.7% in both 173 reaction energies (0.01 eV) and 100 removal energies (0.03 eV).", "lowest_structure_in_r²SCAN+rVV10": "The added atoms lie on the surface, and break none of its back bonds.", "reaction_energies_eV (negative is downhill)": [{"reaction": "1/2 Br₂(g) → Br(surface)", "mean_from_the_starting_surface": {"r²SCAN+rVV10": -2.18, "RPBE": -1.69, "rev-vdW-DF2": -1.99}, "methods_on_its_sign": "they agree", "mean_from_2_to_4_in_the_cell": {"r²SCAN+rVV10": -2.17, "RPBE": -1.61, "rev-vdW-DF2": -1.96}}, {"reaction": "Br(g) → Br(surface)", "mean_from_the_starting_surface": {"r²SCAN+rVV10": -3.35, "RPBE": -2.81, "rev-vdW-DF2": -3.23}, "methods_on_its_sign": "they agree"}, {"reaction": "HBr(g) → Br(surface) + 1/2 H₂(g)", "mean_from_the_starting_surface": {"r²SCAN+rVV10": -1.66, "RPBE": -1.22, "rev-vdW-DF2": -1.54}, "methods_on_its_sign": "they agree"}], "taking_off_an_atom": {"about": "The energy to take one atom of the surface into the gas, alone or with ligands from within 5 Å. PET-MAD-S ranked up to 12 unlike atoms that have enough within that reach, mostly with only their own and the nearest others, and DFT relaxed what the easiest of those left behind. That had no further search, so each value is an upper bound on its reaction's energy in this cell. A lone atom was taken from a modified site. Bonds and moves are net changes, since a like atom can drop into the hole. Only these products were tried.", "from_this_surface": [{"leaves_as": "AlBr(g)", "its_unpaired_electrons_in_r²SCAN+rVV10": 0, "energy_eV": {"r²SCAN+rVV10": 2.59, "RPBE": 1.58, "rev-vdW-DF2": 2.07}, "methods_on_the_sign": "they agree", "bonds_cut": {"Al–Al": 7, "Al–Br": 1}, "its_ligands": "It had 1 of its 1 ligand already.", "atoms_tried": 6, "largest_move_of_the_rest_Å": 0.88}, {"leaves_as": "AlBr₃(g)", "its_unpaired_electrons_in_r²SCAN+rVV10": 0, "energy_eV": {"r²SCAN+rVV10": 2.02, "RPBE": 0.77, "rev-vdW-DF2": 1.75}, "methods_on_the_sign": "they agree", "bonds_cut": {"Al–Al": 7, "Al–Br": 4}, "its_ligands": "It had 1 of its 3 ligands, and took 2 from other atoms.", "atoms_tried": 3, "largest_move_of_the_rest_Å": 0.21}], "from_the_starting_surface": [{"leaves_as": "Al(g)", "its_unpaired_electrons_in_r²SCAN+rVV10": 1, "energy_eV": {"r²SCAN+rVV10": 3.92, "RPBE": 3.27, "rev-vdW-DF2": 3.48}, "methods_on_the_sign": "they agree", "bonds_cut": {"Al–Al": 7}, "atoms_tried": 3, "largest_move_of_the_rest_Å": 0.09}]}, "the_modified_layer": {"about": "All in r²SCAN+rVV10, as means over each group. For the surface's own atoms, two numbers are the values before and after the modification. Bonds are judged by distance. A back bond joins two of the starting surface's atoms, other than H and terminal groups, and counts as broken once it's 25% longer or another atom has gone into it. ICOHP (more negative for a stronger covalent bond, and not a bond energy) and the bond order ICOBI come from our DFT code's own, still provisional projection, and compare only between bonds of the same elements. Bader's charges are left out where their basins are in doubt. Löwdin's depend on the projection, and show only trends.", "added_atoms": [{"atoms": "2 Br, bonded to 2 Al", "height_over_those_Å": 2.06, "Bader_charge_e": -0.82, "Löwdin_charge_e": -0.07, "Br–Al": {"length_Å": 2.517, "ICOHP_eV": -3.7, "ICOBI": 0.54}}, {"atoms": "2 Br, bonded to 1 Al", "height_over_those_Å": 2.31, "Bader_charge_e": -0.79, "Löwdin_charge_e": -0.23, "Br–Al": {"length_Å": 2.315, "ICOHP_eV": -6.0, "ICOBI": 0.82}}], "lowest_and_highest_added_atom_over_the_starting_top_Å": [2.03, 2.4], "mean_distance_to_the_nearest_like_added_atom_Å": {"Br": 4.08}, "the_surface's_atoms": [{"atoms": "6 Al, bonded to 1 Br of the added atoms", "rise_Å": 0.01, "Bader_charge_e": [-0.07, 0.46], "change_of_Löwdin_charge_e": 0.16, "back_bonds_an_atom": {"before": 7.0, "kept": 7.0}, "kept_back_bonds": {"to": "Al", "length_Å": [2.789, 2.805], "ICOHP_eV": [-2.21, -2.04], "ICOBI": [0.37, 0.309]}}], "broken_back_bonds_in_the_cell": 0}, "levels_eV": {"work_function_before_and_after": {"r²SCAN+rVV10": [4.18, 5.0], "RPBE": [4.03, 4.82], "rev-vdW-DF2": [4.26, 5.07]}, "its_change": {"r²SCAN+rVV10": 0.82, "RPBE": 0.79, "rev-vdW-DF2": 0.81}}, "other_structures": {"others_that_r²SCAN+rVV10_relaxed_to_within_0.01_to_0.2_eV_a_cell": 7, "some_with_other_sites_or_bonds (which needn't be the next lowest)": [{"r²SCAN+rVV10_energy_above_this_one_eV_a_cell": 0.06, "added_atoms": "3 Br bonded to 2 Al; 1 Br bonded to 1 Al. Broken bonds of the surface's own: 0."}, {"r²SCAN+rVV10_energy_above_this_one_eV_a_cell": 0.3, "added_atoms": "2 Br bonded to 1 Al; 2 Br bonded to 2 Al. Broken bonds of the surface's own: 7. New ones: 1."}]}, "structure": {"about": "Relaxed in r²SCAN+rVV10, in Cartesian Å, and without its 40 deepest atoms.", "cell": [[11.281, 0.0, 0.0], [0.0, 7.977, 0.0], [0.0, 0.0, 29.0]], "added": ["Br 8.60 7.97 14.22", "Br 2.67 3.98 14.22", "Br 9.89 3.98 13.85", "Br 1.39 0.00 13.85"], "others": ["Al 8.45 7.98 11.91", "Al 2.83 3.99 11.91", "Al 8.40 3.99 11.81", "Al 2.88 0.00 11.81", "Al 5.59 7.98 11.78", "Al 5.69 3.99 11.78", "Al 0.01 3.99 11.76", "Al 11.27 0.00 11.76", "Al 7.06 6.02 10.50", "Al 7.06 1.96 10.50", "Al 4.22 5.95 10.50", "Al 4.22 2.03 10.50", "Al 1.42 5.98 10.48", "Al 9.86 5.99 10.48", "Al 9.86 1.99 10.48", "Al 1.42 2.00 10.48", "Al 8.46 7.98 9.03", "Al 5.67 3.99 9.03", "Al 2.82 3.99 9.03", "Al 5.61 7.98 9.03", "Al 8.44 3.99 9.00", "Al 2.84 7.98 9.00", "Al 0.01 7.98 8.97", "Al 11.27 3.99 8.97"]}, "run_times": ["r²SCAN+rVV10 relaxation of the starting surface in our DFT code, with other functionals' single points (64 atoms): 290 s on 16 vCPUs (AMD EPYC).", "r²SCAN+rVV10 relaxations of a gas in our DFT code, with other functionals' single points, 7 runs (1 to 4 atoms): 29 to 1,029 s each on 8 vCPUs (AMD EPYC, AMD EPYC 9755).", "relaxations with the treatment undone, on the learned potential PET-MAD-S (1.6): 28 s on 32 vCPUs (AMD EPYC 9755).", "r²SCAN+rVV10 relaxations of the surfaces that products leave behind, in our DFT code, with other functionals' single points, 2 runs (63 to 64 atoms): 451 to 539 s each on 32 vCPUs (AMD EPYC).", "basin hopping on the learned potentials PET-MAD-XS and PET-MAD-S (1.6), 2 runs (68 atoms): 703 to 1,097 s each on 16 vCPUs (AMD EPYC).", "r²SCAN+rVV10 relaxations of a coverage's candidates in our DFT code, with other functionals' single points (68 atoms): 1,174 s on 32 vCPUs (Intel Xeon).", "relaxations with a learned potential, and not DFT (68 atoms): 1 s on one shared H100."]}